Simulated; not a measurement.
{"formula": "HoOs2", "space_group": "P6_3/mmc", "property": "electric field gradients and quadrupole couplings", "method": {"name": "r²SCAN", "program": "our DFT code", "known_error": "These runs use's own PAW data, which differ from the ground state's."}, "notes": ["The gradients are for atoms at rest. Vzz is the tensor's principal value of largest size. A coupling is the size of eQVzz/h, for the isotope's tabulated quadrupole moment Q (Stone, IAEA, INDC(NDS)-0833, 2021). A site's number counts its element's sites in the structure's order.", "Spin–orbit coupling is left out, which can move the gradients at and beside Os. In our tests it moved some heavy elements' by next to nothing, and Bi's in Bi₂Se₃ by over half.", "In our tests on five metals of lanthanides with 4f in the core, each relaxed in both codes, our DFT code's and VASP's gradients at atoms other than the lanthanide and Pt differed by up to a quarter, and small ones and their asymmetries by more.", "Any hyperfine field from the 4f moments of Ho is left out.", "The remaining notes are on the crystal's structure and ground state.", "Ho is calculated as trivalent, with its 4f electrons held in the core, so their moment and levels are left out. Its PAW file is pslibrary's, regenerated with an added f projector that was set by agreement with VASP.", "The ground state's values with spin–orbit coupling are our DFT code's without it, plus the changes that VASP finds in r²SCAN, since our DFT code can't add it with our PAW files that hold 4f electrons in the core."], "caution": "The crystal's structure or ground state is in some doubt; see the notes after the results.", "structure": {"cell": {"a": 5.255, "c": 8.858}, "sites": [["Ho", "4f", "1/3", "2/3", 0.0656], ["Os", "2a", 0, 0, 0], ["Os", "6h", 0.8285, 0.657, 0.25]], "relaxed_in": "r²SCAN", "starting_structure": "a calculated one from the Materials Project"}, "values": {"sites": {"Ho": {"Vzz_1e21_V_per_m2": null}, "Os1": {"Vzz_1e21_V_per_m2": -22.2, "asymmetry": 0.0, "Vzz_axis": "along c", "isotope": "189Os", "quadrupole_coupling_size_MHz": 462, "highest_NQR_line_MHz": 231}, "Os2": {"Vzz_1e21_V_per_m2": -14.9, "asymmetry": 0.24, "Vzz_axis": "at right angles to c", "isotope": "189Os", "quadrupole_coupling_size_MHz": 310, "highest_NQR_line_MHz": 157}}}, "ground_state": {"method": "r²SCAN", "program": "our DFT code", "energy_above_hull_meV_per_atom": 0, "magnetic_order_without_4f_moments": "none"}, "notes_on_the_results": {"notes": ["In 10²¹ V/m², Vzz comes out as −1.44 (asymmetry 0.00) at Ho. That isn't given as a value, since the 4f electrons are frozen as a round shell, which leaves out their own gradient.", "At Os2, a coarser mesh of k-points changes the gradient by 5%.", "By Löwdin's projections in our DFT code, Os1's d orbitals hold 6.99 electrons, and dxy + dx²−y² − (dxz + dyz)/2 − dz² is +0.19, with z along the axis of Vzz; Os2's d orbitals hold 6.93 electrons, and dxy + dx²−y² − (dxz + dyz)/2 − dz² is +0.22, with z along the axis of Vzz. These counts move charge from anions to cations, so they compare only between sites with like neighbours, and to about 0.03 electron. A positive imbalance makes Vzz more positive, but uneven p orbitals, which aren't counted, often outweigh it.", "We haven't compared a gradient at Os1 and Os2 with measurement, so the known error doesn't cover it.", "The remaining notes are on the crystal's structure and ground state.", "Learned potentials relaxed some other structures of this formula and put them higher, and DFT didn't calculate them, so one may still be lower."]}, "run_times": {"this_property": ["Our DFT code, r²SCAN single point with electric field gradients (12 atoms, 1,008 k-points): 94 s on 4 vCPUs (Intel Xeon).", "Our DFT code, r²SCAN single point with electric field gradients on a coarser k-mesh as a check (12 atoms, 600 k-points): 43 s on 4 vCPUs (Intel Xeon).", "Our DFT code, r²SCAN single point (12 atoms, 600 k-points): 30 s on 4 vCPUs (AMD EPYC).", "Together these used 11 vCPU-minutes."]}}